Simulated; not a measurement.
{"formula": "ZnMoO2", "space_group": "R-3m", "property": "shifts of the vibrations at Γ with pressure", "method": {"name": "harmonic modes at Γ, from force constants by displacements in r²SCAN+U, in cells with 2% less and more volume, with the shape and atoms relaxed, in the same magnetic order", "program": "The DFT code, with our own scripts for the modes and their slopes", "known_error": "In our only test on a metal, Sb, the slope was nearly twice the measured one, while in 14 insulators without moments, half of 62 measured slopes, all under 10 cm⁻¹ per GPa, were met within 0.4."}, "notes": ["A Grüneisen parameter is −d ln ν/d ln V, and a slope is that times the frequency over the bulk modulus, both at zero pressure and 0 K.", "In our tests, two codes' Grüneisen parameters differed by up to 0.15 for lines above 170 cm⁻¹, and mostly by up to 0.4 for those from 90 to 150, and none under 90 was compared. For a line near 90 cm⁻¹ that pressure softens fast, they were −5.9 and −4.4.", "In our tests on 20 non-magnetic metals in r²SCAN, 1.5 times the k-points along each axis changed the highest line's Grüneisen parameter by 3% or less in 18, and by 10 and 14% in the other two.", "The magnetic order lowers the symmetry, and so splits some lines. Their means are given.", "The k-points can move a metal's low modes far: in our tests a denser mesh raised one by half in one metal, and made a large imaginary one real in another.", "Wavevectors q are in the reciprocal axes of the conventional cell.", "The remaining notes are on the crystal's structure and ground state.", "A non-collinear magnetic order, of which none was calculated, may be lower.", "r²SCAN+U can choose the wrong magnetic order, or give one to a crystal that really has none."], "caution": "Some of these results are doubtful; see the notes after them.", "structure": {"cell": {"a": 3.168, "c": 18.566}, "sites": [["Zn", "3a", 0, 0, 0], ["Mo", "3b", 0, 0, 0.5], ["O", "6c", 0, 0, 0.1075]], "relaxed_in": "r²SCAN+U (U = 2.7 eV on Mo)", "starting_structure": "a calculated one from the Alexandria database"}, "values": {"highest_mode_slope_cm-1_per_GPa": 6.4, "highest_mode_gruneisen_parameter": 1.25, "least_gruneisen_parameter_of_modes_from_50_cm-1": -1.9, "modes": [{"frequency_cm-1": 71, "symmetry": "Eu", "allowed_in": "infrared", "gruneisen_parameter": -1.9, "slope_cm-1_per_GPa": -1.4, "kinetic_energy_and_motion": "Zn 66%, Mo 27%"}, {"frequency_cm-1": 267, "symmetry": "A2u", "allowed_in": "infrared", "gruneisen_parameter": 1.6, "slope_cm-1_per_GPa": 4.2, "kinetic_energy_and_motion": "Zn 64%, Mo 34%"}, {"frequency_cm-1": 443, "symmetry": "Eu", "allowed_in": "infrared", "gruneisen_parameter": 1.04, "slope_cm-1_per_GPa": 4.5, "kinetic_energy_and_motion": "O 76%, Mo 24%; stretches Mo–O"}, {"frequency_cm-1": 445, "symmetry": "Eg", "allowed_in": "Raman", "gruneisen_parameter": 0.7, "slope_cm-1_per_GPa": 3.0, "kinetic_energy_and_motion": "O 100%; stretches Mo–O"}, {"frequency_cm-1": 506, "symmetry": "A2u", "allowed_in": "infrared", "gruneisen_parameter": 1.85, "slope_cm-1_per_GPa": 9.1, "kinetic_energy_and_motion": "O 81%, Mo 17%; stretches Mo–O and Zn–O"}, {"frequency_cm-1": 530, "symmetry": "A1g", "allowed_in": "Raman", "gruneisen_parameter": 1.25, "slope_cm-1_per_GPa": 6.4, "kinetic_energy_and_motion": "O 100%; stretches Zn–O and Mo–O"}], "bulk_modulus_GPa": 103, "percent_change_of_axes_for_1_percent_of_volume": {"a": 0.53, "c": -0.06}}, "ground_state": {"method": "r²SCAN+U", "program": "dft", "energy_above_hull_meV_per_atom": 293, "magnetic_order": "antiferromagnetic"}, "notes_on_the_results": {"notes": ["If it's really a metal, free electrons largely hide the infrared lines.", "Its harmonic spectrum, by frozen waves in a larger cell than the primitive one, has a mode of 153i cm⁻¹ at q = (0, 1/2, 1), so the crystal may distort at 0 K, and all of this is for the undistorted structure. r²SCAN can invent an imaginary mode in a magnetic metal: in our test it gave a stable ferromagnet (hcp Co) a large one, in two programs. But 12% of the modes in its spectrum are imaginary, against 1% in that test.", "The remaining notes are on the crystal's structure and ground state.", "The lowest calculated mixture of competing phases rests on the fitted energy of Mo, with which that metal's compounds are usually off by 0.1 eV for each of its atoms, and seldom by over 0.3. Alloys and other metal-rich compounds of Mo are left out in r²SCAN+U, and one of them might lower the mixture.", "In its magnetic order, a distortion strains the crystal by up to 1.5% and shifts atoms by up to 0.06 Å, which is averaged out in the structure that is given.", "A U works against bonds between atoms of Mo or W, and favours moments in their place. In this crystal, atoms of Mo or W have moments, and their polyhedra share edges or faces. Not all such neighbours really bond. But if these do, their moments, their couplings and the gap may be false, and a form with shorter bonds may be more stable. An oxide may also seem much more stable than it is: of 36 with such moments, the U lowered the energy above the hull in 28, and by over 100 meV per atom in 11.", "The crystal comes out as a metal with its U, which suits insulators: a U favours moments, and an order of charges or orbitals that would open a gap can be missed."]}, "run_times": {"this_property": ["r²SCAN+U relaxation in a fixed cell, 7 runs (16 atoms, 480 k-points, spin-polarised): from 54 s (3 steps) to 1.9 min (5 steps) on 16 vCPUs (AMD EPYC), summing to 8.9 min.", "r²SCAN+U finite-difference Γ-point phonons with their ground state, 3 runs (16 atoms, 480 k-points, spin-polarised): 35 to 38 min each on 16 vCPUs (AMD EPYC), summing to 1.8 h.", "Together these used 32 vCPU-hours."]}}